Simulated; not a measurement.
{"formula": "Rh6IrAl", "space_group": "P4/mmm", "property": "electric field gradients and quadrupole couplings", "method": {"name": "r²SCAN", "program": "dft", "known_error": "These runs use's own PAW data, which differ from the ground state's."}, "notes": ["The gradients are for atoms at rest. Vzz is the tensor's principal value of largest size. A coupling is the size of eQVzz/h, for the isotope's tabulated quadrupole moment Q (Stone, IAEA, INDC(NDS)-0833, 2021). A site's number counts its element's sites in the structure's order.", "Spin–orbit coupling is left out, which can move the gradients at and beside Ir. In our tests it moved some heavy elements' by next to nothing, and Bi's in Bi₂Se₃ by over half."], "caution": "Some of these results are doubtful; see the notes after them.", "structure": {"cell": {"a": 3.797, "c": 7.633}, "sites": [["Rh", "1a", 0, 0, 0], ["Rh", "1b", 0, 0, 0.5], ["Rh", "4i", 0, 0.5, 0.2473], ["Ir", "1c", 0.5, 0.5, 0], ["Al", "1d", 0.5, 0.5, 0.5]], "relaxed_in": "r²SCAN", "starting_structure": "a calculated one from the Alexandria database"}, "values": {"sites": {"Rh1": {"Vzz_1e21_V_per_m2": -0.56, "asymmetry": 0.0}, "Rh2": {"Vzz_1e21_V_per_m2": -1.94, "asymmetry": 0.0}, "Rh3": {"Vzz_1e21_V_per_m2": -1.94, "asymmetry": 0.04}, "Ir": {"Vzz_1e21_V_per_m2": 0.11, "asymmetry": 0.0, "Vzz_axis": "along c", "isotope": "191Ir", "quadrupole_coupling_size_MHz": 2.16, "highest_NQR_line_MHz": 1.08}, "Al": {"Vzz_1e21_V_per_m2": -0.23, "asymmetry": 0.0, "isotope": "27Al", "quadrupole_coupling_size_MHz": 0.803, "highest_NQR_line_MHz": 0.241}}}, "ground_state": {"method": "r²SCAN", "program": "dft", "energy_above_hull_meV_per_atom": 30, "magnetic_order": "none"}, "notes_on_the_results": {"notes": ["At Ir, a coarser mesh of k-points changes the gradient by 29%.", "By Löwdin's projections in the DFT code, Ir's d orbitals hold 7.78 electrons, and dxy + dx²−y² − (dxz + dyz)/2 − dz² is +0.02, with z along the axis of Vzz. These counts move charge from anions to cations, so they compare only between sites with like neighbours, and to about 0.03 electron. A positive imbalance makes Vzz more positive, but uneven p orbitals, which aren't counted, often outweigh it.", "The gradient at Ir is less sure than the known error says.", "At Rh1, Rh2, Rh3 and Al, a coarser mesh of k-points may change the gradient by up to a quarter, or by 0.04 × 10²¹ V/m² where it is small."]}, "run_times": {"this_property": ["r²SCAN single point with electric field gradients (8 atoms, 3,584 k-points): 83 s on 4 vCPUs (Intel Xeon).", "r²SCAN single point with electric field gradients on a coarser k-mesh as a check (8 atoms, 1,690 k-points): 31 s on 4 vCPUs (Intel Xeon).", "r²SCAN single point (8 atoms, 810 k-points): 23 s on 4 vCPUs (AMD EPYC).", "Together these used 9.1 vCPU-minutes."]}}